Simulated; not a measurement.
{"formula": "Ca3Fe2W2O12", "space_group": "R3m", "property": "relaxed structure and formation energy", "method": {"name": "r²SCAN+U (U = 2.5 eV on Fe and 3 eV on W)", "program": "dft", "known_error": "On oxides and halides with a U in our tests, it missed measured formation enthalpies by 0.03 eV per atom and volumes by 1% on average. Its competing phases and elements may have used any of our builds. Put on one zero, their energies agreed within 0.13 meV per atom in nine of ten, but about one magnetic run in fifty ended in another state."}, "notes": ["A learned potential took the relaxation's first steps, and DFT finished it. No distortion of lower symmetry was looked for, except any that an order of spins or orbitals brings, so the crystal may be unstable against one.", "The values with spin–orbit coupling rest on a further run, with no atom moved and the spins started along c. All the others leave it out.", "The hull is built from a list of measured and predicted phases of these elements, in the same method. Most of those were relaxed by a learned potential and then loosely by DFT, which in a few left the potential's cell as it was.", "The energies of the metals with a U, and of O₂, F₂ and Cl₂, each have a shift that is fitted to measured formation enthalpies.", "A label such as Ca1 counts that element's sites, in the structure's order.", "The formation energy is relative to fcc Ca, Fe's fitted energy, W's fitted energy and O₂'s fitted energy.", "Its gap is called direct or indirect in the zone of the magnetic cell, which is twice as large as the crystal's primitive cell and folds its bands.", "The formation energy isn't corrected for spin–orbit coupling.", "In our tests on oxides, the gap in r²SCAN with a U missed measured ones by 0.5 eV on average, and was about as often too wide as too narrow.", "r²SCAN+U can choose the wrong magnetic order, or give one to a crystal that really has none."], "caution": "Some of these results are doubtful; see the notes after them.", "values": {"formation_energy_eV_per_atom": -2.468, "energy_above_hull_meV_per_atom": 119, "band_gap_eV": 2.13, "gap_is_direct": false, "least_direct_gap_eV": 2.2, "density_g_per_cm3": 5.61, "volume_Å3_per_atom": 12.32, "magnetic_order": "antiferromagnetic", "kind_of_order_is_decided_in_this_method": true, "net_moment_μB_per_formula_unit": 0.0, "band_gap_with_spin_orbit_eV": 2.11, "dimensions_of_bonding": 3, "is_polar": true, "nearest_neighbours_Å": {"W–O": 1.84, "Fe–O": 1.91, "Ca–O": 2.45}, "neighbours": {"Ca1 and Ca3": "12 O at 2.54 to 3.00 Å [CaO₁₂ cuboctahedron]", "Ca2": "12 O (3 at 2.45, 6 at 2.75 and 3 at 2.87 Å) [CaO₁₂ cuboctahedron]", "Fe1 and Fe2": "6 O at 1.91 to 2.07 Å [FeO₆ octahedron, angles 84 to 99°]", "W1 and W2": "6 O at 1.84 to 1.97 Å [WO₆ octahedron, angles 81 to 96°]", "O1": "1 W at 1.84 Å, 1 Fe at 1.98 Å (W–O–Fe 174°) and 2 Ca at 2.54 and 3.00 Å", "O2": "1 W at 1.89 Å, 1 Fe at 1.98 Å (W–O–Fe 175°) and 3 Ca (2 at 2.74 and 1 at 2.87 Å)", "O3": "1 W at 1.92 Å, 1 Fe at 2.07 Å (W–O–Fe 176°) and 4 Ca (1 at 2.54, 2 at 2.75 and 1 at 2.94 Å)", "O4": "1 Fe at 1.91 Å, 1 W at 1.97 Å (Fe–O–W 167°) and 3 Ca (1 at 2.45 and 2 at 2.75 Å)"}, "shortest_distances_of_other_pairs_Å": {"Ca–Fe": 3.18, "Ca–W": 3.26, "Fe–W": 3.82, "Ca–Ca": 3.86}, "lowest_mixture_of_other_formulas": [{"formula": "CaWO4", "space_group": "I4_1/a", "share_of_atoms": 0.474, "formation_energy_eV_per_atom": -2.815, "structure_is_from": "the Materials Project"}, {"formula": "Fe2O3", "space_group": "R-3c", "share_of_atoms": 0.263, "formation_energy_eV_per_atom": -1.703, "structure_is_from": "the Materials Project"}, {"formula": "Ca3WO6", "space_group": "R-3", "share_of_atoms": 0.263, "formation_energy_eV_per_atom": -3.064, "structure_is_from": "the Materials Project"}], "energy_above_that_mixture_meV_per_atom": 119}, "structure": {"cell": {"a": 5.48, "c": 27.002}, "sites": [["Ca", "3a", 0, 0, 0], ["Ca", "3a", 0, 0, 0.2501], ["Ca", "3a", 0, 0, 0.5013], ["Fe", "3a", 0, 0, 0.3835], ["Fe", "3a", 0, 0, 0.8781], ["W", "3a", 0, 0, 0.1293], ["W", "3a", 0, 0, 0.6346], ["O", "9b", 0.1665, 0.8335, 0.0943], ["O", "9b", 0.1658, 0.8342, 0.3388], ["O", "9b", 0.1654, 0.8346, 0.5935], ["O", "9b", 0.1773, 0.8227, 0.8444]], "relaxed_in": "r²SCAN+U (U = 2.5 eV on Fe and 3 eV on W)", "before_relaxation": {"source": "a calculated one from the Materials Project", "space_group": "R3m", "cell": {"a": 5.552, "c": 27.217}, "sites": [["Ca", "3a", 0, 0, 0], ["Ca", "3a", 0, 0, 0.244], ["Ca", "3a", 0, 0, 0.4929], ["Fe", "3a", 0, 0, 0.3754], ["Fe", "3a", 0, 0, 0.8717], ["W", "3a", 0, 0, 0.1225], ["W", "3a", 0, 0, 0.6256], ["O", "9b", 0.1654, 0.8346, 0.0845], ["O", "9b", 0.1646, 0.8354, 0.33], ["O", "9b", 0.1651, 0.8349, 0.5839], ["O", "9b", 0.1758, 0.8242, 0.8358]]}}, "notes_on_the_results": {"notes": ["Through their 12 O, Ca1 and Ca3 each share faces with 3 Ca, 4 Fe and 4 W, and corners with 12 Ca. Through its 12 O, Ca2 shares faces with 6 Ca, 4 Fe and 4 W, and corners with 6 Ca. Through its 6 O, Fe1 shares faces with 5 Ca, and corners with 6 W. Through its 6 O, Fe2 shares faces with 7 Ca, and corners with 6 W. Through its 6 O, W1 shares faces with 5 Ca, and corners with 6 Fe. Through its 6 O, W2 shares faces with 7 Ca, and corners with 6 Fe.", "Another structure of this formula, one from the Materials Project in space group Pm, lies 50 meV per atom below the crystal. That structure has a formation energy of −2.518 eV per atom and 12.0 Å³ per atom, and is listed with 19 atoms in its primitive cell. On its own mesh of k-points, that structure's gap is 2.5 eV in r²SCAN+U (a full calculation may find another magnetic order, and a gap that differs by about 1 eV).", "The Ca₃WO₆ in the mixture lies 8 meV per atom below a measured form, which is in space group P2_1/c (COD 1563081).", "Occupations of the d shells' natural orbitals, out of 1 for each spin, with U = 2.5 eV on Fe and 3 eV on W: Fe1, majority 0.99 × 5 and minority 0.23 × 2, 0.10 × 3; Fe2, majority 1.00 × 3, 0.99 × 2 and minority 0.23 × 2, 0.11 × 2, 0.10; W1, 0.39 × 2, 0.35 × 2, 0.34 in both spins; W2, 0.40 × 2, 0.35 × 2, 0.34 in both spins."]}, "run_times": {"relaxation_and_ground_state": ["The learned potential PET-OMat, first guess at the structure, which DFT may not use (19 atoms): 17 s on 4 vCPUs (Intel Xeon).", "r²SCAN+U single point, 9 runs (spin-polarised): from 15 s (19 atoms, 49 k-points, light settings) to 48 s (38 atoms, 25 k-points, light settings) on 4 vCPUs (AMD EPYC), summing to 4.2 min.", "r²SCAN+U single point, 7 runs (spin-polarised): from 15 s (19 atoms, 196 k-points) to 67 s (38 atoms, 100 k-points) on 16 vCPUs (AMD EPYC), summing to 3.6 min.", "r²SCAN+U relaxation (19 atoms, 49 k-points, spin-polarised, 9 steps): 13 s on 16 vCPUs (AMD EPYC).", "r²SCAN+U single point (19 atoms, 49 k-points, light settings): 20 s on 4 vCPUs (AMD EPYC).", "r²SCAN+U single point with band energies, 4 runs (38 atoms, spin-polarised): from 30 s (18 k-points, bands at 13 k-points) to 5.8 min (100 k-points, bands at 41 k-points) on 16 vCPUs, summing to 11 min.", "r²SCAN+U+SOC single point with band energies (38 atoms, 18 k-points, bands at 13 k-points): 55 s on 16 vCPUs (AMD EPYC).", "Together these used 4.4 vCPU-hours."]}}